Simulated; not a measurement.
{"subject": "Diffusion of Na along the Σ5 (310)[001] symmetric tilt boundary of Cu (fcc)", "series": ["Solutes and the host's own atoms diffusing along the Σ5 (310)[001] symmetric tilt boundary of Cu (fcc), in which the moving element changes", "Diffusion of Na along grain boundaries of Cu (fcc), in which the boundary changes", "Diffusion of Na along the Σ5 (310)[001] symmetric tilt boundary of metals, in which the host changes"], "method": "Plane-wave PAW r²SCAN, at a cutoff of 450 eV, with no spin–orbit coupling, zero-point energy, tunnelling or entropy. The periodic cell has 160 sites and one defect, 9.1 Å from its images. Its size is fixed, as are the atoms at its second boundary, 11.6 Å away. The perfect crystal's cell has 108 sites, and meshes that are about as dense. A learned potential proposed the defect's forms and the hops between them, some of several atoms at once, within about 4.5 Å of the boundary. An optimiser of ours then relaxed on r²SCAN's forces the forms that might be lowest, and the forms and saddles of the lowest routes, aiming at 0.03 eV/Å, on 4 k-points and with a Gaussian smearing of 0.25 eV. Those runs had no spin. It passed by those of the host's hops that the potential, corrected by the case's DFT results, put about 0.3 eV or more under their route's top. Hops in which atoms pass from site to site in a ring round the cell were left out. Each relaxed hop was traced from end to end, in steps that move no atom by more than about 1 Å, so a short one may have no points but its ends and its top. No frequencies were calculated. Each energy is a single point on 32 k-points, with a search for lower electronic states, extrapolated from a smearing of 0.15 eV. There the program solves a few k-points and interpolates to the rest, and the search's trials take a coarser mesh. The other methods are such single points on r²SCAN's deciding structures, on 32 k-points, scaled to their own volume of Cu: PBEsol (360 eV, lengths × 0.9964) and RPBE (360 eV, lengths × 1.0269). Lengths, charges and moments are r²SCAN's. A route is a chain of hops that carries Na on without end, at least partly along the named direction, and its migration barrier is its highest point over that defect's lowest form. A guest and its vacancy or extra atom travel together, within about half the cell's width, so routes on which they part are left out. Each activation energy counts from the lowest state in its own cell, so where the boundary binds the mover it can have a higher one than the crystal and still carry more. An activation energy adds the cost of forming that defect from the lowest state of Na in the same cell, with the host's atoms taken from or given to the perfect crystal.", "known_errors": "In random cases without a gap, a second search, twice as hard and on another potential, changed the easiest direction's value by 0.03 eV on average (2% of the mean value), and by over 0.1 eV in 4 of 32, and the other direction's by 0.02 eV on average (1% of the mean value), and by over 0.1 eV in 3 of 32. In tests, mostly of metals' grain boundaries, a new search in a cell of about twice the area changed the easiest direction's value by 0.15 eV on average (8% of the mean value), and by over 0.1 eV in 7 of 12, and the other direction's by 0.13 eV on average (6% of the mean value), and by over 0.1 eV in 3 of 11. One ordered boundary or interface at 0 K isn't a real one, which is more disordered and has many routes.", "lab_check": "This sort missed its lab check, of activation energies in metals. Differences between guests in one metal were off by 0.41 eV, or 148% of their measured size. Differences between metals' self-diffusion were off by 0.50 eV, or 54% of their measured size. Most guests' measurements are of the triple product, which includes segregation, and were compared with the route's top over the guest in the perfect crystal. The median of three of our higher-energy boundaries stood for a polycrystal. Each was taken in its easiest direction, though a real polycrystal needs the harder ones too.", "clean_boundary": {"method": "r²SCAN", "crystal": "fcc", "sigma": 5, "disorientation_deg": 36.87, "energy_J_m2": 0.972, "excess_volume_A": 0.33, "work_of_separation_J_m2": 2.82, "roomiest_hole_radius_A": 2.03, "roomiest_hole_radius_in_the_bulk_A": 1.79, "repeat_in_coincidence_cells": 1, "found_by": "A search of 1,189 trials on interatomic potentials, ranked by the learned PET-MAD, varied the grains' slide, the boundary's number of atoms and its repeat, at the crystal's composition. r²SCAN relaxed the lowest candidates, and this is the lowest of those that ended soundly, or the simplest that ties with it."}, "doubts": ["Some of these results are doubtful; see the notes after them."], "in_the_perfect_crystal": [{"defect": "Na on a site", "searched": {"PET-MAD": {"starts": 5, "forms": 1}, "r²SCAN": {"forms": 1}}, "forms": [{"form": "A", "Na": {"neighbours_A": {"Cu": [2.61, 2.61, 2.61, 2.61, 2.61, 2.61, 2.61, 2.61, 2.61, 2.61, 2.61, 2.61]}, "next_atom_beyond_those_A": 3.55, "Voronoi_volume_A3": 12.5, "from_the_nearest_Cu_site_A": 0.0, "Bader_charge_e": 0.74}, "over_the_lowest_form_eV": {"r²SCAN": 0.0}}], "lowest_form_over_the_lowest_state_of_Na_here_eV": {"r²SCAN": 0.0, "PBEsol": 0.0, "RPBE": 0.0}}, {"defect": "Na in place of Cu, with one Cu vacancy", "searched": {"PET-MAD": {"starts": 20, "forms": 6, "paths": 8}, "r²SCAN": {"forms": 2, "paths": 2}}, "forms": [{"form": "A", "Na": {"neighbours_A": {"Cu": [2.51, 2.51, 2.52, 2.52, 2.63, 2.63, 2.79, 2.79, 2.8, 2.8, 2.95, 3.2, 3.21]}, "next_atom_beyond_those_A": 3.61, "Voronoi_volume_A3": 14.6, "from_the_nearest_Cu_site_A": 0.47, "Bader_charge_e": 0.75}, "emptiest_Cu_site_before_it_was_emptied": {"neighbours_A": {"Cu": [2.53, 2.53, 2.53, 2.53, 2.53, 2.53, 2.53, 2.53, 2.53, 2.53, 2.53, 2.53]}, "next_atom_beyond_those_A": 3.58, "Voronoi_volume_A3": 11.4}, "nearest_atom_to_that_site_now_A": 2.06, "Na_to_that_A": 2.06, "over_the_lowest_form_eV": {"r²SCAN": 0.0}}, {"form": "B", "Na": {"neighbours_A": {"Cu": [2.6, 2.6, 2.6, 2.6, 2.6, 2.61, 2.61, 2.61, 2.62, 2.62, 2.62, 2.62]}, "next_atom_beyond_those_A": 3.54, "Voronoi_volume_A3": 12.6, "from_the_nearest_Cu_site_A": 0.02, "Bader_charge_e": 0.74}, "emptiest_Cu_site_before_it_was_emptied": {"neighbours_A": {"Cu": [2.53, 2.53, 2.53, 2.53, 2.53, 2.53, 2.53, 2.53, 2.53, 2.53, 2.53, 2.53]}, "next_atom_beyond_those_A": 3.58, "Voronoi_volume_A3": 11.4}, "nearest_atom_to_that_site_now_A": 2.43, "Na_to_that_A": 4.36, "over_the_lowest_form_eV": {"r²SCAN": 0.34}}], "lowest_form_over_the_lowest_state_of_Na_here_eV": {"r²SCAN": 0.81, "PBEsol": 0.9, "RPBE": 0.67}, "main_hops": [{"hop": 1, "between_forms": ["A", "A"], "atoms_that_move_A": [["Na", 1.6]], "Na_at_the_top": {"neighbours_A": {"Cu": [2.44, 2.44, 2.45, 2.45, 2.82, 2.82, 2.82, 2.82]}, "next_atom_beyond_those_A": 3.3, "Voronoi_volume_A3": 15.6, "Bader_charge_e": 0.76}, "top_over_its_two_ends_eV": {"r²SCAN": [0.09, 0.09]}, "top_over_the_lowest_form_eV": {"r²SCAN": 0.09}}, {"hop": 2, "between_forms": ["A", "B"], "atoms_that_move_A": [["Cu", 2.41]], "Cu_at_the_top": {"neighbours_A": {"Cu": [2.33, 2.34, 2.34, 2.35]}, "next_atom_beyond_those_A": 2.72, "Voronoi_volume_A3": 14.3, "Bader_charge_e": 0.03}, "top_over_its_two_ends_eV": {"r²SCAN": [0.8, 0.46]}, "top_over_the_lowest_form_eV": {"r²SCAN": 0.8}}], "lowest_route_in_any_direction": {"hops_in_a_repeat": 7, "repeat_A": 2.53, "highest_hop": 2, "migration_barrier_eV": {"r²SCAN": 0.8, "PBEsol": 0.82, "RPBE": 0.69}}}, {"defect": "Na as an interstitial, or on a site beside an interstitial Cu atom", "not_calculated": "The learned potential put this defect's forms, and any routes that it found, over 1 eV above another's."}], "at_the_boundary": [{"defect": "Na on a site", "searched": {"PET-MAD": {"starts": 25, "forms": 9}, "r²SCAN": {"forms": 1}}, "forms": [{"form": "A", "Na": {"height_A": 0.0, "neighbours_A": {"Cu": [2.71, 2.72, 2.72, 2.72, 2.73, 2.73, 2.89, 2.89, 2.89, 2.89, 2.89, 2.89, 2.95, 2.95]}, "next_atom_beyond_those_A": 3.52, "Voronoi_volume_A3": 15.4, "from_the_nearest_Cu_site_A": 0.11, "Bader_charge_e": 0.77}, "over_the_lowest_form_eV": {"r²SCAN": 0.0}}], "lowest_form_over_the_lowest_state_of_Na_here_eV": {"r²SCAN": 0.0, "PBEsol": 0.0, "RPBE": 0.05}}, {"defect": "Na in place of Cu, with one Cu vacancy", "searched": {"PET-MAD": {"starts": 202, "forms": 144, "paths": 246}, "r²SCAN": {"forms": 15, "paths": 12, "further_tops_looked_at": 14}}, "forms": [{"form": "A", "Na": {"height_A": 0.0, "neighbours_A": {"Cu": [2.73, 2.73, 2.78, 2.92, 2.93, 2.93, 2.93, 3.05, 3.05, 3.2, 3.2, 3.2, 3.2]}, "next_atom_beyond_those_A": 3.46, "Voronoi_volume_A3": 18.1, "from_the_nearest_Cu_site_A": 1.14, "Bader_charge_e": 0.79}, "emptiest_Cu_site_before_it_was_emptied": {"height_A": 1.15, "neighbours_A": {"Cu": [2.29, 2.42, 2.44, 2.44, 2.44, 2.51, 2.52, 2.52, 2.65, 2.65]}, "next_atom_beyond_those_A": 3.43, "Voronoi_volume_A3": 11.9}, "nearest_atom_to_that_site_now_A": 1.15, "Na_to_that_A": 1.15, "over_the_lowest_form_eV": {"r²SCAN": 0.0}}, {"form": "B", "Na": {"height_A": 0.1, "neighbours_A": {"Cu": [2.64, 2.7, 2.74, 2.75, 2.78, 2.79, 2.85, 2.89, 2.9, 2.96, 3.02, 3.03, 3.09]}, "next_atom_beyond_those_A": 3.34, "Voronoi_volume_A3": 16.4, "from_the_nearest_Cu_site_A": 0.3, "Bader_charge_e": 0.77}, "emptiest_Cu_site_before_it_was_emptied": {"height_A": 1.15, "neighbours_A": {"Cu": [2.29, 2.42, 2.44, 2.44, 2.44, 2.51, 2.52, 2.52, 2.65, 2.65]}, "next_atom_beyond_those_A": 3.43, "Voronoi_volume_A3": 11.9}, "nearest_atom_to_that_site_now_A": 2.16, "Na_to_that_A": 2.37, "over_the_lowest_form_eV": {"r²SCAN": 0.59}}, {"form": "C", "Na": {"height_A": 1.57, "neighbours_A": {"Cu": [2.55, 2.55, 2.61, 2.75, 2.75, 2.88, 2.92, 3.02, 3.03, 3.11, 3.11, 3.12]}, "next_atom_beyond_those_A": 3.39, "Voronoi_volume_A3": 16.8, "from_the_nearest_Cu_site_A": 0.91, "Bader_charge_e": 0.77}, "emptiest_Cu_site_before_it_was_emptied": {"height_A": 1.15, "neighbours_A": {"Cu": [2.29, 2.42, 2.44, 2.44, 2.44, 2.51, 2.52, 2.52, 2.65, 2.65]}, "next_atom_beyond_those_A": 3.43, "Voronoi_volume_A3": 11.9}, "nearest_atom_to_that_site_now_A": 1.54, "Na_to_that_A": 1.54, "over_the_lowest_form_eV": {"r²SCAN": 0.92}}, {"form": "D", "Na": {"height_A": 1.75, "neighbours_A": {"Cu": [2.68, 2.77, 2.78, 2.86, 2.9, 2.98, 2.99, 3.0, 3.02, 3.06, 3.08, 3.09, 3.33]}, "next_atom_beyond_those_A": 3.54, "Voronoi_volume_A3": 18.5, "from_the_nearest_Cu_site_A": 1.35, "Bader_charge_e": 0.79}, "emptiest_Cu_site_before_it_was_emptied": {"height_A": 2.71, "neighbours_A": {"Cu": [2.44, 2.44, 2.5, 2.51, 2.51, 2.52, 2.52, 2.54, 2.56, 2.56, 2.56, 2.89]}, "next_atom_beyond_those_A": 3.55, "Voronoi_volume_A3": 11.6}, "nearest_atom_to_that_site_now_A": 1.59, "Na_to_that_A": 1.59, "host_atoms_well_off_their_sites": 1, "over_the_lowest_form_eV": {"r²SCAN": 1.02}}, {"form": "E", "Na": {"height_A": 0.98, "neighbours_A": {"Cu": [2.35, 2.55, 2.58, 2.61, 2.69, 2.7, 2.7, 2.74, 2.75, 2.8]}, "next_atom_beyond_those_A": 3.38, "Voronoi_volume_A3": 14.3, "from_the_nearest_Cu_site_A": 0.24, "Bader_charge_e": 0.74}, "emptiest_Cu_site_before_it_was_emptied": {"height_A": 1.15, "neighbours_A": {"Cu": [2.29, 2.42, 2.44, 2.44, 2.44, 2.51, 2.52, 2.52, 2.65, 2.65]}, "next_atom_beyond_those_A": 3.43, "Voronoi_volume_A3": 11.9}, "nearest_atom_to_that_site_now_A": 2.0, "Na_to_that_A": 4.24, "over_the_lowest_form_eV": {"r²SCAN": 1.68}}], "lowest_form_over_the_lowest_state_of_Na_here_eV": {"r²SCAN": 0.01, "PBEsol": 0.02, "RPBE": 0.0}, "main_hops": [{"hop": 1, "between_forms": ["one that isn't listed", "D"], "atoms_that_move_A": [["Cu", 3.55], ["Na", 0.9]], "Na_at_the_top": {"height_A": 2.3, "neighbours_A": {"Cu": [2.48, 2.62, 2.63, 2.65, 2.72, 2.73, 2.75, 2.81, 2.84, 2.91, 2.96, 3.15]}, "next_atom_beyond_those_A": 3.59, "Voronoi_volume_A3": 15.0, "Bader_charge_e": 0.76}, "top_over_the_lowest_form_eV": {"r²SCAN": 1.87}}, {"hop": 2, "between_forms": ["one that isn't listed", "one that isn't listed"], "atoms_that_move_A": [["Cu", 1.66]], "Cu_at_the_top": {"height_A": 0.51, "neighbours_A": {"Cu": [2.4, 2.4, 2.4, 2.54, 2.59, 2.65, 2.71, 2.86]}, "next_atom_beyond_those_A": 3.08, "Voronoi_volume_A3": 14.8, "Bader_charge_e": 0.02}, "top_over_the_lowest_form_eV": {"r²SCAN": 1.88}}, {"hop": 3, "between_forms": ["C", "D"], "atoms_that_move_A": [["Cu", 2.44], ["Cu", 2.31], ["Cu", 1.9]], "Cu_at_the_top": {"height_A": 2.21, "neighbours_A": {"Cu": [2.35, 2.42, 2.44, 2.45, 2.62, 2.7, 2.73, 2.76, 2.94], "Na": [2.61]}, "next_atom_beyond_those_A": 3.2, "Voronoi_volume_A3": 13.3, "Bader_charge_e": -0.06}, "top_over_its_two_ends_eV": {"r²SCAN": [0.99, 0.89]}, "top_over_the_lowest_form_eV": {"r²SCAN": 1.91}}, {"hop": 4, "between_forms": ["one that isn't listed", "one that isn't listed"], "atoms_that_move_A": [["Cu", 2.7], ["Na", 2.02]], "Na_at_the_top": {"height_A": 1.05, "neighbours_A": {"Cu": [2.37, 2.53, 2.56, 2.64, 2.65, 2.66, 2.67, 2.69, 2.82, 2.89]}, "next_atom_beyond_those_A": 3.26, "Voronoi_volume_A3": 14.1, "Bader_charge_e": 0.74}, "top_over_the_lowest_form_eV": {"r²SCAN": 2.12}}, {"hop": 5, "between_forms": ["B", "E"], "atoms_that_move_A": [["Cu", 2.66], ["Na", 2.28]], "Na_at_the_top": {"height_A": 0.9, "neighbours_A": {"Cu": [2.35, 2.5, 2.56, 2.73, 2.74, 2.81, 2.81, 2.81, 2.84, 3.01, 3.13]}, "next_atom_beyond_those_A": 3.47, "Voronoi_volume_A3": 15.3, "Bader_charge_e": 0.75}, "top_over_its_two_ends_eV": {"r²SCAN": [1.57, 0.48]}, "top_over_the_lowest_form_eV": {"r²SCAN": 2.16}}], "lowest_route_along_[001]": {"highest_hop": 3, "migration_barrier_eV": {"r²SCAN": 1.91, "PBEsol": 1.92, "RPBE": 1.68}}, "lowest_route_along_[1-30]": {"hops_in_a_repeat": 10, "repeat_A": {"[001]": 0.0, "[1-30]": 5.65}, "highest_hop": 5, "migration_barrier_eV": {"r²SCAN": 2.16, "PBEsol": 2.24, "RPBE": 1.94}}}, {"defect": "Na as an interstitial, or on a site beside an interstitial Cu atom", "searched": {"PET-MAD": {"starts": 132, "forms": 56, "paths": 281}, "r²SCAN": {"forms": 16, "paths": 16, "further_tops_looked_at": 9}}, "forms": [{"form": "A", "Na": {"height_A": 0.0, "neighbours_A": {"Cu": [2.73, 2.73, 2.73, 2.73, 2.75, 2.75, 2.88, 2.89, 2.93, 2.94, 2.94, 2.94, 2.95, 2.97]}, "next_atom_beyond_those_A": 3.43, "Voronoi_volume_A3": 15.7, "from_the_nearest_Cu_site_A": 0.12, "Bader_charge_e": 0.78}, "Cu_atom_farthest_off_a_site": {"height_A": 0.02, "neighbours_A": {"Cu": [2.3, 2.31, 2.31, 2.36, 2.36, 2.36, 2.37, 2.51, 2.51, 2.75, 2.81]}, "next_atom_beyond_those_A": 3.8, "Voronoi_volume_A3": 10.3, "from_the_nearest_Cu_site_A": 1.93}, "Na_to_that_A": 3.84, "host_atoms_well_off_their_sites": 1, "over_the_lowest_form_eV": {"r²SCAN": 0.0}}, {"form": "B", "Na": {"height_A": 1.19, "neighbours_A": {"Cu": [2.61, 2.64, 2.7, 2.74, 2.78, 2.78, 2.79, 2.84, 2.85, 2.88, 3.0, 3.02, 3.02, 3.21, 3.27]}, "next_atom_beyond_those_A": 3.49, "Voronoi_volume_A3": 15.4, "from_the_nearest_Cu_site_A": 0.49, "Bader_charge_e": 0.77}, "Cu_atom_farthest_off_a_site": {"height_A": 1.7, "neighbours_A": {"Cu": [2.31, 2.38, 2.39, 2.4, 2.41, 2.44, 2.59, 2.62, 2.63, 2.68]}, "next_atom_beyond_those_A": 3.05, "Voronoi_volume_A3": 11.8, "from_the_nearest_Cu_site_A": 1.36}, "Na_to_that_A": 4.4, "host_atoms_well_off_their_sites": 4, "over_the_lowest_form_eV": {"r²SCAN": 0.7}}, {"form": "C", "Na": {"height_A": 1.32, "neighbours_A": {"Cu": [2.47, 2.54, 2.57, 2.65, 2.68, 2.71, 2.72, 2.75, 2.79, 2.83, 2.92, 2.96, 3.13]}, "next_atom_beyond_those_A": 3.29, "Voronoi_volume_A3": 14.1, "from_the_nearest_Cu_site_A": 0.29, "Bader_charge_e": 0.76}, "Cu_atom_farthest_off_a_site": {"height_A": 0.18, "neighbours_A": {"Cu": [2.29, 2.33, 2.33, 2.33, 2.33, 2.35, 2.39, 2.5, 2.53, 2.58]}, "next_atom_beyond_those_A": 3.15, "Voronoi_volume_A3": 10.3, "from_the_nearest_Cu_site_A": 1.92}, "Na_to_that_A": 3.96, "host_atoms_well_off_their_sites": 1, "over_the_lowest_form_eV": {"r²SCAN": 1.0}}, {"form": "D", "Na": {"height_A": 0.94, "neighbours_A": {"Cu": [2.42, 2.43, 2.54, 2.55, 2.55, 2.57, 2.76, 2.84, 2.89, 2.92]}, "next_atom_beyond_those_A": 3.2, "Voronoi_volume_A3": 14.1, "from_the_nearest_Cu_site_A": 0.68, "Bader_charge_e": 0.75}, "Cu_atom_farthest_off_a_site": {"height_A": 0.13, "neighbours_A": {"Cu": [2.29, 2.32, 2.34, 2.35, 2.36, 2.38, 2.49, 2.52, 2.63], "Na": [2.54]}, "next_atom_beyond_those_A": 3.07, "Voronoi_volume_A3": 10.7, "from_the_nearest_Cu_site_A": 1.96}, "Na_to_that_A": 2.54, "host_atoms_well_off_their_sites": 1, "over_the_lowest_form_eV": {"r²SCAN": 1.12}}, {"form": "E", "Na": {"height_A": 1.64, "neighbours_A": {"Cu": [2.46, 2.52, 2.52, 2.52, 2.55, 2.55, 2.65, 2.65, 2.79, 2.86, 2.86, 2.91]}, "next_atom_beyond_those_A": 3.17, "Voronoi_volume_A3": 12.9, "from_the_nearest_Cu_site_A": 0.23, "Bader_charge_e": 0.74}, "Cu_atom_farthest_off_a_site": {"height_A": 0.16, "neighbours_A": {"Cu": [2.29, 2.3, 2.33, 2.33, 2.37, 2.37, 2.58, 2.68, 2.68, 2.98], "Na": [2.46]}, "next_atom_beyond_those_A": 3.6, "Voronoi_volume_A3": 10.7, "from_the_nearest_Cu_site_A": 1.86}, "Na_to_that_A": 2.46, "host_atoms_well_off_their_sites": 1, "over_the_lowest_form_eV": {"r²SCAN": 1.36}}, {"form": "F", "Na": {"height_A": 0.97, "neighbours_A": {"Cu": [2.55, 2.57, 2.58, 2.61, 2.69, 2.74, 2.82, 2.88, 3.04, 3.05, 3.06, 3.08, 3.18]}, "next_atom_beyond_those_A": 3.41, "Voronoi_volume_A3": 15.3, "from_the_nearest_Cu_site_A": 1.28, "Bader_charge_e": 0.76}, "Cu_atom_farthest_off_a_site": {"height_A": 0.38, "neighbours_A": {"Cu": [2.32, 2.32, 2.38, 2.4, 2.44, 2.46, 2.49, 2.63], "Na": [2.74]}, "next_atom_beyond_those_A": 2.97, "Voronoi_volume_A3": 12.0, "from_the_nearest_Cu_site_A": 1.78}, "Na_to_that_A": 2.74, "host_atoms_well_off_their_sites": 5, "over_the_lowest_form_eV": {"r²SCAN": 1.38}}, {"form": "G", "Na": {"height_A": 1.66, "neighbours_A": {"Cu": [2.45, 2.49, 2.56, 2.64, 2.69, 2.77, 2.79, 2.88, 2.9, 2.92, 3.0]}, "next_atom_beyond_those_A": 3.09, "Voronoi_volume_A3": 14.9, "from_the_nearest_Cu_site_A": 0.97, "Bader_charge_e": 0.76}, "Cu_atom_farthest_off_a_site": {"height_A": 0.29, "neighbours_A": {"Cu": [2.27, 2.31, 2.37, 2.42, 2.42, 2.43, 2.43, 2.48, 2.56, 2.63]}, "next_atom_beyond_those_A": 3.21, "Voronoi_volume_A3": 10.9, "from_the_nearest_Cu_site_A": 1.86}, "Na_to_that_A": 4.77, "host_atoms_well_off_their_sites": 3, "over_the_lowest_form_eV": {"r²SCAN": 1.49}}], "lowest_form_over_the_lowest_state_of_Na_here_eV": {"r²SCAN": 0.17, "PBEsol": 0.17, "RPBE": 0.2}, "main_hops": [{"hop": 1, "between_forms": ["F", "D"], "atoms_that_move_A": [["Cu", 1.35], ["Cu", 1.28], ["Na", 1.12], ["Cu", 1.07]], "Na_at_the_top": {"height_A": 0.93, "neighbours_A": {"Cu": [2.46, 2.49, 2.59, 2.66, 2.67, 2.7, 2.72, 2.81, 2.93, 2.96]}, "next_atom_beyond_those_A": 3.17, "Voronoi_volume_A3": 14.6, "Bader_charge_e": 0.75}, "top_over_its_two_ends_eV": {"r²SCAN": [0.01, 0.28]}, "top_over_the_lowest_form_eV": {"r²SCAN": 1.39}}, {"hop": 2, "between_forms": ["F", "one that isn't listed"], "atoms_that_move_A": [["Cu", 1.31], ["Cu", 1.11], ["Cu", 0.9]], "Cu_at_the_top": {"height_A": 1.61, "neighbours_A": {"Cu": [2.35, 2.41, 2.42, 2.43, 2.46, 2.47, 2.64, 2.66, 2.67, 2.77]}, "next_atom_beyond_those_A": 3.26, "Voronoi_volume_A3": 12.3, "Bader_charge_e": -0.02}, "top_over_the_lowest_form_eV": {"r²SCAN": 1.4}}, {"hop": 3, "between_forms": ["one that isn't listed", "one that isn't listed"], "atoms_that_move_A": [["Cu", 1.91], ["Cu", 1.91]], "Cu_at_the_top": {"height_A": 0.59, "neighbours_A": {"Cu": [2.32, 2.33, 2.35, 2.37, 2.42, 2.44, 2.5, 2.63, 2.7]}, "next_atom_beyond_those_A": 2.91, "Voronoi_volume_A3": 11.7, "Bader_charge_e": -0.03}, "top_over_the_lowest_form_eV": {"r²SCAN": 1.41}}, {"hop": 4, "between_forms": ["E", "C"], "atoms_that_move_A": [["Cu", 1.81], ["Cu", 1.67]], "Cu_at_the_top": {"height_A": 0.91, "neighbours_A": {"Cu": [2.32, 2.34, 2.35, 2.36, 2.42, 2.46, 2.52, 2.64, 2.7]}, "next_atom_beyond_those_A": 3.07, "Voronoi_volume_A3": 11.9, "Bader_charge_e": -0.03}, "top_over_its_two_ends_eV": {"r²SCAN": [0.08, 0.44]}, "top_over_the_lowest_form_eV": {"r²SCAN": 1.44}}, {"hop": 5, "between_forms": ["one that isn't listed", "G"], "atoms_that_move_A": [["Cu", 2.15], ["Cu", 2.14], ["Cu", 2.13], ["Na", 1.93], ["Cu", 1.76], ["Cu", 1.72], ["Cu", 0.95]], "Na_at_the_top": {"height_A": 1.71, "neighbours_A": {"Cu": [2.51, 2.54, 2.66, 2.69, 2.7, 2.71, 2.73, 2.86, 3.06, 3.1]}, "next_atom_beyond_those_A": 3.2, "Voronoi_volume_A3": 16.0, "Bader_charge_e": 0.77}, "top_over_the_lowest_form_eV": {"r²SCAN": 1.53}}, {"hop": 6, "between_forms": ["G", "B"], "atoms_that_move_A": [["Cu", 1.65], ["Cu", 1.37], ["Na", 1.34], ["Cu", 1.19], ["Cu", 1.18], ["Cu", 1.12], ["Cu", 0.97]], "Na_at_the_top": {"height_A": 1.55, "neighbours_A": {"Cu": [2.43, 2.56, 2.61, 2.64, 2.64, 2.67, 2.79, 2.89, 2.92, 2.95, 3.01, 3.13, 3.2, 3.23]}, "next_atom_beyond_those_A": 3.64, "Voronoi_volume_A3": 14.8, "Bader_charge_e": 0.76}, "top_over_its_two_ends_eV": {"r²SCAN": [0.04, 0.83]}, "top_over_the_lowest_form_eV": {"r²SCAN": 1.53}}], "lowest_route_along_[001]": {"hops_in_a_repeat": 13, "repeat_A": {"[001]": 3.58, "[1-30]": 0.0}, "highest_hop": 4, "migration_barrier_eV": {"r²SCAN": 1.44, "PBEsol": 1.44, "RPBE": 1.29}}, "lowest_route_along_[1-30]": {"hops_in_a_repeat": 9, "repeat_A": {"[001]": 0.0, "[1-30]": 5.65}, "highest_hop": 6, "migration_barrier_eV": {"r²SCAN": 1.53, "PBEsol": 1.57, "RPBE": 1.35}}}], "result": {"in the perfect crystal": {"carried_in_r²SCAN_by": "Na in place of Cu, with one Cu vacancy", "activation_energy_eV": {"r²SCAN": 1.61, "PBEsol": 1.72, "RPBE": 1.37}}, "along [001]": {"carried_in_r²SCAN_by": "Na as an interstitial, or on a site beside an interstitial Cu atom", "activation_energy_eV": {"r²SCAN": 1.62, "PBEsol": 1.61, "RPBE": 1.49}}, "along [1-30]": {"carried_in_r²SCAN_by": "Na as an interstitial, or on a site beside an interstitial Cu atom", "activation_energy_eV": {"r²SCAN": 1.71, "PBEsol": 1.74, "RPBE": 1.55}}, "segregation_energy_eV_negative_if_bound": {"r²SCAN": -1.32, "PBEsol": -1.3, "RPBE": -1.24}, "easiest_top_over_the_lowest_state_in_the_perfect_crystal_eV": {"r²SCAN": 0.3, "PBEsol": 0.31, "RPBE": 0.25}, "easiest_direction_less_the_perfect_crystal_eV": {"r²SCAN": 0.01, "PBEsol": -0.11, "RPBE": 0.13}, "agreement": "The methods disagree on the sign. In PBEsol the activation energy is lower along the boundary. In RPBE the activation energy is higher along the boundary. In r²SCAN the difference is within 0.05 eV of zero. They span 0.24 eV, or 185% of the largest.", "with_the_segregation_energy_counted": {"about": "That difference plus the segregation energy is the change in the activation energy of the flux of Na, while it's dilute and in equilibrium with the perfect crystal. A strongly bound one soon fills its sites, and then gains less.", "easiest_direction_less_the_perfect_crystal_eV": {"r²SCAN": -1.31, "PBEsol": -1.41, "RPBE": -1.12}, "agreement": "The methods agree on the sign. In r²SCAN, PBEsol and RPBE that flux has a lower activation energy along the boundary. They span 0.29 eV, or 21% of the largest."}, "log10_rates": {"about": "The common logarithm of (kT/h) exp(−E/kT), per second, with that activation energy as E. The prefactor is assumed, and entropies and correlation are left out, so it may be off by a few powers of ten.", "at_100_C": {"easiest direction": {"r²SCAN": -9.0, "PBEsol": -8.9, "RPBE": -7.2, "spread": 1.8}, "perfect crystal": {"r²SCAN": -8.9, "PBEsol": -10.3, "RPBE": -5.6, "spread": 4.7}}, "at_400_C": {"easiest direction": {"r²SCAN": 1.0, "PBEsol": 1.1, "RPBE": 2.0, "spread": 1.0}, "perfect crystal": {"r²SCAN": 1.1, "PBEsol": 0.3, "RPBE": 2.9, "spread": 2.6}}}}, "structures": {"of": "Na as an interstitial, or on a site beside an interstitial Cu atom, at the boundary, relaxed in r²SCAN", "cell_A": [[7.1513, 5.6536, 0.0], [-7.1513, 5.6536, 0.0], [0.0, 0.0, 23.2678]], "boundary_at_z_A": 11.63, "symbols": "Cu Cu Cu Cu Cu Cu Cu Cu Cu Cu Cu Cu Cu Cu Cu Cu Cu Cu Cu Cu Cu Cu Cu Cu Cu Cu Cu Cu Cu Cu Cu Cu Cu Cu Cu Cu Cu Cu Cu Cu Cu Cu Cu Cu Cu Cu Cu Cu Cu Cu Cu Cu Cu Cu Cu Cu Cu Cu Cu Cu Cu Cu Cu Cu Cu Cu Cu Cu Cu Cu Cu Cu Cu Cu Cu Cu Cu Cu Cu Cu Cu Cu Cu Cu Cu Cu Cu Cu Cu Cu Cu Cu Cu Cu Cu Cu Cu Cu Cu Cu Cu Cu Cu Cu Cu Cu Cu Cu Cu Cu Cu Cu Cu Cu Cu Cu Cu Cu Cu Cu Cu Cu Cu Cu Cu Cu Cu Cu Cu Cu Cu Cu Cu Cu Cu Cu Cu Cu Cu Cu Cu Cu Cu Cu Cu Cu Cu Cu Cu Cu Cu Cu Cu Cu Cu Cu Cu Cu Cu Cu Na", "lowest_form_A": [[-0.89, 10.37, 0.0], [-2.68, 6.55, 0.0], [-2.68, 8.78, 1.15], [-0.89, 7.06, 1.56], [-0.89, 7.06, 21.7], [-2.68, 8.78, 22.12], [2.68, 4.71, 0.0], [0.89, 0.9, 0.0], [0.89, 3.13, 1.15], [2.68, 1.4, 1.56], [2.68, 1.4, 21.7], [0.89, 3.13, 22.12], [2.68, 10.37, 0.0], [0.89, 6.55, 0.0], [0.89, 8.78, 1.15], [2.68, 7.06, 1.56], [2.68, 7.06, 21.7], [0.89, 8.78, 22.12], [6.26, 10.37, 0.0], [4.47, 6.55, 0.0], [4.47, 8.78, 1.15], [6.26, 7.06, 1.56], [6.26, 7.06, 21.7], [4.47, 8.78, 22.12], [-2.68, 11.01, 2.08], [-0.89, 9.35, 2.69], [-2.68, 7.6, 3.28], [-0.89, 5.92, 3.81], [-2.68, 9.89, 4.36], [-0.88, 8.18, 4.95], [-2.67, 6.48, 5.51], [-0.89, 10.45, 6.05], [-2.68, 8.75, 6.6], [-0.85, 7.04, 7.22], [-2.7, 10.99, 7.73], [-0.9, 9.32, 8.29], [-2.68, 7.57, 8.78], [-0.88, 5.88, 9.5], [-2.65, 9.94, 9.98], [-1.09, 8.08, 10.45], [-2.78, 6.48, 11.63], [-0.89, 10.28, 11.63], [-1.11, 8.09, 12.82], [-2.65, 9.95, 13.29], [-0.87, 5.89, 13.75], [-2.68, 7.58, 14.49], [-0.9, 9.33, 14.97], [-2.7, 11.0, 15.54], [-0.85, 7.05, 16.05], [-2.68, 8.76, 16.67], [-0.89, 10.45, 17.22], [-2.67, 6.49, 17.75], [-0.88, 8.19, 18.32], [-2.68, 9.89, 18.9], [-0.89, 5.93, 19.46], [-2.68, 7.61, 19.99], [-0.89, 9.35, 20.57], [-2.68, 11.01, 21.18], [0.89, 5.36, 2.08], [2.68, 3.7, 2.68], [0.89, 1.95, 3.26], [2.69, 0.27, 3.8], [0.89, 4.23, 4.35], [2.68, 2.53, 4.93], [0.9, 0.83, 5.48], [2.67, 4.79, 6.06], [0.9, 3.09, 6.61], [2.67, 1.39, 7.17], [0.9, 5.34, 7.8], [2.68, 3.66, 8.3], [0.9, 1.95, 8.89], [2.72, 0.29, 9.46], [0.9, 4.13, 10.1], [2.86, 2.53, 10.44], [0.9, -1.3, 13.41], [2.78, 4.68, 11.63], [2.87, 2.54, 12.82], [0.9, 4.14, 13.15], [2.73, 0.3, 13.8], [0.9, 1.96, 14.37], [2.67, 3.67, 14.96], [0.9, 5.35, 15.46], [2.67, 1.4, 16.1], [0.9, 3.1, 16.65], [2.67, 4.8, 17.21], [0.9, 0.84, 17.79], [2.68, 2.54, 18.34], [0.9, 4.24, 18.91], [2.69, 0.28, 19.46], [0.9, 1.95, 20.0], [2.68, 3.7, 20.58], [0.89, 5.36, 21.18], [0.89, 11.01, 2.09], [2.68, 9.35, 2.69], [0.89, 7.6, 3.28], [2.68, 5.92, 3.81], [0.89, 9.88, 4.37], [2.67, 8.18, 4.95], [0.9, 6.48, 5.51], [2.68, 10.44, 6.05], [0.9, 8.74, 6.65], [2.64, 7.04, 7.22], [0.9, 11.04, 7.72], [2.69, 9.32, 8.29], [0.9, 7.59, 9.0], [2.67, 5.88, 9.5], [0.9, 9.98, 9.86], [2.88, 8.08, 10.45], [0.9, 6.21, 11.58], [2.69, 10.28, 11.63], [2.9, 8.09, 12.82], [0.9, 8.52, 11.65], [2.67, 5.89, 13.75], [0.9, 7.61, 14.25], [2.69, 9.33, 14.97], [0.9, 11.05, 15.56], [2.64, 7.05, 16.05], [0.9, 8.75, 16.61], [2.68, 10.45, 17.22], [0.9, 6.48, 17.75], [2.67, 8.19, 18.32], [0.9, 9.89, 18.89], [2.68, 5.93, 19.46], [0.9, 7.6, 19.99], [2.68, 9.35, 20.57], [0.9, 11.01, 21.18], [4.47, 11.01, 2.08], [6.26, 9.35, 2.68], [4.46, 7.6, 3.28], [6.25, 5.92, 3.81], [4.47, 9.89, 4.36], [6.26, 8.19, 4.93], [4.46, 6.48, 5.51], [6.28, 10.44, 6.06], [4.47, 8.75, 6.6], [6.27, 7.05, 7.17], [4.49, 10.99, 7.73], [6.27, 9.31, 8.3], [4.47, 7.57, 8.78], [6.22, 5.95, 9.46], [4.45, 9.94, 9.98], [6.09, 8.18, 10.44], [4.58, 6.48, 11.63], [6.17, 10.33, 11.63], [6.08, 8.19, 12.82], [4.45, 9.95, 13.29], [6.22, 5.96, 13.8], [4.48, 7.58, 14.5], [6.27, 9.33, 14.96], [4.5, 11.0, 15.54], [6.28, 7.06, 16.1], [4.47, 8.76, 16.67], [6.28, 10.45, 17.21], [4.46, 6.49, 17.76], [6.26, 8.19, 18.34], [4.47, 9.89, 18.9], [6.25, 5.93, 19.46], [4.46, 7.61, 19.99], [6.26, 9.35, 20.58], [4.47, 11.01, 21.18], [0.9, 1.06, 11.64]], "top_of_the_easiest_route_A": [[-0.89, 10.37, 0.0], [-2.68, 6.55, 0.0], [-2.68, 8.78, 1.15], [-0.89, 7.06, 1.56], [-0.89, 7.06, 21.7], [-2.68, 8.78, 22.12], [2.68, 4.71, 0.0], [0.89, 0.9, 0.0], [0.89, 3.13, 1.15], [2.68, 1.4, 1.56], [2.68, 1.4, 21.7], [0.89, 3.13, 22.12], [2.68, 10.37, 0.0], [0.89, 6.55, 0.0], [0.89, 8.78, 1.15], [2.68, 7.06, 1.56], [2.68, 7.06, 21.7], [0.89, 8.78, 22.12], [6.26, 10.37, 0.0], [4.47, 6.55, 0.0], [4.47, 8.78, 1.15], [6.26, 7.06, 1.56], [6.26, 7.06, 21.7], [4.47, 8.78, 22.12], [-2.68, 11.0, 2.08], [-0.89, 9.32, 2.69], [-2.68, 7.57, 3.27], [-0.9, 5.89, 3.81], [-2.68, 9.84, 4.36], [-0.9, 8.13, 4.93], [-2.68, 6.42, 5.5], [-0.88, 10.38, 6.02], [-2.68, 8.68, 6.62], [-0.9, 6.96, 7.18], [-2.67, 10.95, 7.68], [-0.86, 9.25, 8.23], [-2.7, 7.46, 8.84], [-0.87, 5.76, 9.41], [-0.84, 7.96, 10.34], [-2.7, 6.19, 11.14], [-0.79, 10.48, 11.74], [-0.1, 8.26, 12.55], [-2.72, 10.2, 13.32], [-0.96, 6.14, 13.61], [-2.69, 7.8, 14.41], [-0.86, 9.42, 14.87], [-2.68, 11.11, 15.55], [-0.92, 7.14, 16.06], [-2.67, 8.85, 16.64], [-0.89, 10.52, 17.19], [-2.68, 6.55, 17.74], [-0.9, 8.25, 18.32], [-2.68, 9.94, 18.9], [-0.9, 5.96, 19.45], [-2.68, 7.63, 19.99], [-0.89, 9.37, 20.58], [-2.68, 11.02, 21.18], [0.89, 5.34, 2.08], [2.68, 3.67, 2.69], [0.9, 1.92, 3.27], [2.69, 0.23, 3.8], [0.89, 4.19, 4.36], [2.69, 2.48, 4.93], [0.9, 0.77, 5.49], [2.68, 4.72, 6.04], [0.89, 3.01, 6.59], [2.69, 1.31, 7.17], [0.88, 5.24, 7.72], [2.67, 3.58, 8.27], [0.95, 1.89, 8.86], [2.64, 0.14, 9.44], [0.95, 4.09, 10.04], [2.69, 2.34, 10.51], [0.92, 0.96, 11.7], [2.62, 4.83, 11.7], [2.5, 2.68, 12.83], [0.81, 4.39, 13.28], [2.81, 0.44, 13.67], [0.89, 2.02, 14.43], [2.65, 3.8, 14.98], [0.84, 5.44, 15.51], [2.7, 1.48, 16.05], [0.88, 3.17, 16.64], [2.67, 4.87, 17.22], [0.9, 0.9, 17.76], [2.68, 2.59, 18.31], [0.89, 4.28, 18.9], [2.69, 0.31, 19.46], [0.9, 1.98, 19.99], [2.68, 3.72, 20.58], [0.89, 5.37, 21.18], [0.9, 11.0, 2.08], [2.69, 9.33, 2.69], [0.89, 7.57, 3.27], [2.68, 5.89, 3.8], [0.9, 9.84, 4.35], [2.7, 8.13, 4.92], [0.89, 6.42, 5.5], [2.7, 10.37, 6.05], [0.92, 8.67, 6.57], [2.7, 6.96, 7.16], [0.92, 10.91, 7.73], [2.69, 9.2, 8.3], [0.9, 7.52, 8.79], [2.57, 5.87, 9.42], [0.85, 9.74, 10.03], [2.66, 8.03, 10.48], [0.89, 6.42, 11.33], [2.61, 10.33, 11.58], [2.53, 8.22, 12.8], [1.01, 10.17, 13.35], [2.6, 6.05, 13.81], [0.92, 7.69, 14.55], [2.73, 9.43, 14.96], [0.92, 11.11, 15.55], [2.71, 7.12, 16.1], [0.9, 8.85, 16.67], [2.71, 10.52, 17.2], [0.88, 6.55, 17.75], [2.68, 8.25, 18.33], [0.9, 9.94, 18.9], [2.67, 5.97, 19.46], [0.89, 7.64, 19.99], [2.68, 9.38, 20.59], [0.9, 11.02, 21.18], [4.47, 11.0, 2.08], [6.26, 9.33, 2.69], [4.47, 7.57, 3.26], [6.26, 5.89, 3.79], [4.47, 9.84, 4.36], [6.26, 8.13, 4.93], [4.48, 6.43, 5.46], [6.25, 10.37, 6.06], [4.48, 8.65, 6.63], [6.28, 6.96, 7.19], [4.47, 10.88, 7.76], [6.26, 9.19, 8.31], [4.48, 7.42, 8.92], [6.43, 5.89, 9.46], [4.46, 9.67, 10.02], [6.29, 8.04, 10.49], [4.46, 6.73, 11.85], [6.29, 10.31, 11.58], [6.31, 8.22, 12.81], [4.46, 9.92, 13.14], [6.28, 6.05, 13.83], [4.44, 7.67, 14.33], [6.21, 9.43, 14.93], [4.49, 11.12, 15.43], [6.24, 7.14, 16.08], [4.47, 8.83, 16.64], [6.24, 10.52, 17.2], [4.47, 6.55, 17.78], [6.25, 8.24, 18.33], [4.47, 9.93, 18.9], [6.26, 5.96, 19.46], [4.47, 7.63, 20.0], [6.26, 9.38, 20.59], [4.47, 11.02, 21.18], [-2.41, 8.25, 12.08], [-2.65, 9.96, 10.1]]}, "notes_on_the_results": {"doubts": ["For Na as an interstitial, or on a site beside an interstitial Cu atom, at the boundary: its highest hop along [1-30] moves 7 atoms at once, by 8.8 Å in all, in a cell only 9.1 Å wide, so its barrier may depend on that width."]}, "run_times": ["search for forms and paths on the learned potential PET-MAD, 23 runs (107 to 161 atoms): 2 to 2,418 s each on 8 vCPUs (AMD EPYC, AMD EPYC 9755, Intel Xeon).", "search for forms and paths on the learned potential PET-MAD, 3 runs (159 to 161 atoms): 100 to 3,615 s each on 16 vCPUs (AMD EPYC, Intel Xeon).", "force constants on the learned potential PET-MAD, from which DFT's optimiser starts, 26 runs (159 to 161 atoms): 44 to 279 s each on 8 vCPUs (AMD EPYC, AMD EPYC 9755, Intel Xeon).", "r²SCAN relaxations of forms, paths and saddles in the DFT code, 32 runs (159 to 161 atoms): 11 to 166 s each on one H100.", "r²SCAN single point, with a search for lower electronic states, in the DFT code, 29 runs (107 to 161 atoms): 35 to 74 s each on one H100.", "PBEsol stresses of the perfect crystal, for its lattice, in the DFT code (1 atoms): 4 s on 16 vCPUs (AMD EPYC).", "PBEsol single point, with a search for lower electronic states, in the DFT code, 11 runs (159 to 161 atoms): 26 to 40 s each on one H100.", "RPBE stresses of the perfect crystal, for its lattice, in the DFT code (1 atoms): 5 s on 16 vCPUs (AMD EPYC).", "RPBE single point, with a search for lower electronic states, in the DFT code, 11 runs (159 to 161 atoms): 28 to 40 s each on one H100.", "r²SCAN single point, with a search for lower electronic states, in the DFT code, 2 runs (108 to 160 atoms): 371 to 796 s each on 16 vCPUs (AMD EPYC).", "PBEsol single point, with a search for lower electronic states, in the DFT code (160 atoms): 453 s on 16 vCPUs (AMD EPYC).", "RPBE single point, with a search for lower electronic states, in the DFT code (160 atoms): 482 s on 16 vCPUs (AMD EPYC).", "r²SCAN relaxations of forms, paths and saddles in the DFT code, 5 runs (107 to 108 atoms): 194 to 372 s each on 8 vCPUs (AMD EPYC 9755).", "PBEsol single point, with a search for lower electronic states, in the DFT code, 4 runs (107 to 108 atoms): 311 to 604 s each on 8 vCPUs (AMD EPYC, AMD EPYC 9755).", "RPBE single point, with a search for lower electronic states, in the DFT code, 4 runs (107 to 108 atoms): 339 to 777 s each on 8 vCPUs (AMD EPYC, AMD EPYC 9755)."]}